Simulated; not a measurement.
{"film": "amorphous Ga–Zn oxide (Ga:Zn = 2:1)", "defect": "an oxygen vacancy", "method": "Plane-wave PAW DFT in VASP 6.6.1, with the potentials In_d, Ga_d_GW, Zn, O and H, at 450 eV, in a periodic amorphous cell of about 72 metal atoms, made self-consistent at the one k-point (¼, ¼, ¼). Each run begins with a rough one in PBEsol, which in a charged cell gives a BRMIX warning, as it starts from neutral atoms. Every run is a single point at a structure that r²SCAN relaxed in our DFT code, in a cell that a learned potential had quenched. A defect's structure is a minimum from a search about one site. It needn't be the lowest there, nor its charge the stable one. The cell has one defect for about 100 O, and a uniform background cancels any charge. Its O are matched to the perfect film's by the least movement, which also names any vacant site, and a distance from the defect is from the nearest of that site and its H. r²SCAN and LAK are meta-GGAs, and HSE06 is a screened hybrid. A shift is a core electron's binding energy, as XPS sees it, less its element's mean in the perfect cell. An initial-state shift has no hole, and is that of the depth of r²SCAN's 1s level, for the metals too. A shift with the hole comes from the cost in total energy of taking an electron from one atom's O 1s, In 3d, Ga 2p or Zn 2p shell and out of the cell, while the valence electrons relax, without spin, and the atoms and the other core electrons are held. That cost less the 1s level's depth is set against its mean over eight O, or two atoms of that metal, drawn at random from the perfect cell, and the difference is added to the initial-state shift. A defect's cell is aligned with the perfect one on the levels of the half of the atoms that lie furthest from the defect. The atoms described are any hydroxyl's O, the nearest metal to any H on metal and, where electrons are trapped, the nearby metal or pair of metals whose spheres gain most s electrons in r²SCAN. Beside an H, those must also match the metals that hold the electrons in our DFT code. If that leaves no O or no metal, the most changed one is added, which is that within 4 Å whose 1s level the defect moves most, up or down. In, Ga and Zn count as bonded to O within 2.65, 2.35 and 2.5 Å, and to H within 2.45, 2.2 and 2.25, and H to O within 1.3.", "film's_making": "The film is modelled by 8 cubic, periodic and stoichiometric cells of 168 atoms, with no surface and no hydrogen of their own. A learned potential cooled each from a melt, at 10 K/ps from 1,900 to 700 K, at no pressure. r²SCAN relaxed the cells to zero pressure, though a cube keeps a shear stress of about 1 GPa, and aged them: it put a vacancy (neutral, and +2) or a proton at each O, or a hydride beside each metal atom, relaxed, undid that and relaxed again, and kept any form that was over 0.04 eV lower with no O–O or metal–metal bond. A wider search can still find lower ones. A sputtered or ALD film isn't made so, and its structure may differ.", "known_errors": "An initial-state shift can have the wrong sign beside a defect: in our first 450 or so defects, r²SCAN's hole added 0.4 to 1.0 eV at a hydroxyl, and took 0.3 to 1.0 eV from a metal with trapped electrons, 0.2 ± 0.1 from a hydride's metal and 0.1 ± 0.2 from an O beside a vacancy. Beside a charged defect that was alone, with no free carriers, the shifts would be roughly 0.2 eV higher for each positive charge and lower for each negative one, which can be 100% of them, and that isn't added. The few drawn atoms leave the zero of the shifts with a hole unsure by about 0.04 eV, or 8% of a shift of 0.5 eV. In five defects' cells, a cutoff of 600 eV or four k-points moved r²SCAN's shifts by at most 0.01 eV, or 2% of their mean size. Between gases, such shifts were within about 5% of those of PySCF with all electrons, though each metal had only two or three gases. No larger cell was tried, and no second code has repeated a film.", "lab_check": "Against hydroxyls' measured O 1s shifts in eight crystalline hydroxides and oxyhydroxides, r²SCAN's were 14% (0.16 eV) off on average, mostly too small, which passes our bar of 25%. LAK's and HSE06's were 12% off. In amorphous InGaZnO₄, ZnGa₂O₄ and ZnAl₂O₄, seven separations of O 1s from a metal's line, less the same in that metal's own oxide, were 92% (0.23 eV) off in r²SCAN, which misses that bar, though the sources themselves scatter by 0.1 to 0.3 eV. The shifts of metal–metal bonds in GaSe and InSe had the right sign and were 33% too small, but are too few for a test. No shift at a vacancy or a hydride was checked.", "series": "XPS shifts: oxygen vacancies in amorphous Ga–Zn oxide (Ga:Zn = 2:1)", "cell": {"name": "cell 2, site 87", "atoms_with_no_defect": "Ga48 Zn24 O96", "side_Å": 12.77, "film's_density_g/cm³": 5.08}, "charge": "+2", "metals_about_the_vacant_site_in_the_perfect_film": "GaZn2", "atoms_within_4_Å_of_the_defect_or_described_below,_by_their_numbers_in_this_cell,_xyz_in_Å": "the vacant site: 0.00 0.00 0.00; Ga 11: -0.99 1.42 0.77; O 92: -1.70 -0.29 0.80; O 166: 2.06 0.43 0.30; O 143: 0.09 2.71 0.02; Zn 59: 0.37 0.08 -2.83; Ga 1: 2.12 -0.41 1.93; O 82: 0.59 -1.10 2.68; Zn 49: 1.89 2.34 -0.42; O 147: -2.49 1.84 -0.31; Zn 53: -1.63 -1.36 2.31; O 87: -0.79 1.73 2.56; O 102: 1.91 1.28 -2.21; O 128: 1.22 -1.61 -2.54; Ga 9: 3.02 0.08 -1.23; O 90: -1.43 0.54 -2.90; Ga 46: -3.52 0.34 0.28; Zn 58: 0.09 -3.06 -2.07; Ga 35: -2.29 1.97 -2.14; Zn 71: -0.19 0.41 3.83", "atoms": [{"line": "O 1s of atom 166", "is": "the most changed O within 4 Å", "neighbours_(and_how_many_O_each_metal_has)": "Ga at 1.84 Å (4 O), Ga at 1.84 Å (4 O), Zn at 2.05 Å (4 O)", "from_the_defect_Å": 2.13, "in_the_perfect_film": "Ga at 1.86 Å (4 O), Ga at 1.90 Å (4 O), Zn at 2.08 Å (4 O), Zn at 2.11 Å (4 O)", "moved_from_there_Å": 0.87, "initial-state_shift_in_r²SCAN_eV": 0.28, "of_which_the_change_from_the_perfect_film_eV": -0.48, "shift_with_the_hole_eV": {"r²SCAN": 0.26, "LAK": 0.27, "HSE06": 0.29}}, {"line": "Zn 2p of atom 71", "is": "the most changed metal within 4 Å", "neighbours": "O at 1.91, 1.93, 2.06 and 2.11 Å; nearest metal Zn at 2.74 Å", "from_the_defect_Å": 3.86, "in_the_perfect_film": "O at 1.99, 1.99, 1.99 and 2.03 Å; nearest metal Zn at 3.01 Å", "moved_from_there_Å": 0.14, "initial-state_shift_in_r²SCAN_eV": 0.29, "of_which_the_change_from_the_perfect_film_eV": 0.54, "shift_with_the_hole_eV": {"r²SCAN": 0.2, "LAK": 0.21, "HSE06": 0.2}}], "other_atoms_within_4_Å": {"columns": "the atom (and its neighbours), its distance from the defect in Å, its initial-state shift in r²SCAN, and the change in that from the perfect film, in eV", "rows": ["Ga 11 (4 O, was 5 O) 1.90 -0.18 0.48", "O 92 (Ga2Zn, was Ga3Zn) 1.91 -0.38 0.11", "O 143 (Ga2Zn) 2.72 -0.13 0.27", "Zn 59 (4 O) 2.86 0.25 0.33", "Ga 1 (4 O) 2.90 0.28 -0.03", "O 82 (GaZn3) 2.96 0.08 0.36", "Zn 49 (4 O) 3.04 0.32 -0.15", "O 147 (Ga3) 3.11 -0.16 0.47", "Zn 53 (4 O) 3.14 0.38 0.39", "O 87 (GaZn2, was GaZn3) 3.19 -0.38 0.35", "O 102 (Ga2Zn2) 3.19 0.57 -0.35", "O 128 (GaZn2) 3.25 0.02 0.45", "Ga 9 (4 O) 3.26 0.54 -0.15", "O 90 (GaZn2) 3.27 0.05 0.26", "Ga 46 (5 O) 3.54 -0.39 0.04", "Zn 58 (3 O) 3.70 0.58 0.02", "Ga 35 (4 O) 3.70 -0.10 0.24"]}, "initial-state_shifts_in_r²SCAN_of_the_cell's_95_O": {"mean_change_from_the_perfect_film_of_the_9_within_4_Å_eV": 0.16, "greatest_eV": {"here": 0.9, "at_the_same_sites_in_the_perfect_film": 0.93}, "number_over_+0.8_eV": {"here": 2, "at_the_same_sites_in_the_perfect_film": 3}}, "rough_addition_to_the_shifts_beside_the_defect_if_it_were_alone,_with_no_background_or_free_carriers,_as_a_point_charge_in_the_film's_calculated_static_permittivity_eV": 0.5, "mean_seconds_for_one_hole_on_16_vCPUs,_with_the_last_two_starting_from_r²SCAN's_orbitals": {"the start in PBEsol": 214, "r²SCAN": 264, "LAK": 266, "HSE06": 2772}, "run_times": ["r²SCAN ground state, with core levels and field gradients, in VASP, 2 runs (167 to 168 atoms): 347 to 451 s each on 16 vCPUs (Intel Xeon).", "single points with a core hole in r²SCAN, then LAK, then HSE06, in VASP, 2 runs (167 atoms): 2,714 to 4,323 s each on 16 vCPUs (AMD EPYC).", "LAK ground state, with core levels and field gradients, in VASP (167 atoms): 443 s on 16 vCPUs (AMD EPYC).", "HSE06 ground state, with core levels and field gradients, in VASP (167 atoms): 5,114 s on 16 vCPUs (AMD EPYC)."]}